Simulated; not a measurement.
{"formula": "BiNiF5", "space_group": "C2/c", "property": "refractive index and optical absorption", "method": {"name": "r²SCAN+U by independent particles, moved to HSE06's gap, without excitons, local fields, phonons or spin–orbit coupling", "program": "dft", "known_error": "We have no test on magnets, and in our tests on 54 other crystals with direct gaps over 1.2 eV, it missed the refractive index measured below the gap by 3% on average."}, "notes": ["In a magnet one shift for all transitions is crude, and those within an ion's own shell, which colour many such crystals, are missing. If p, d or f levels of Bi form a band edge, spin–orbit coupling mixes them, which can brighten a weak or forbidden transition, though not one that parity forbids, and can shrink the spread between polarisations.", "Spin–orbit coupling, which is left out, narrows the band gap by an estimated 0.56 eV, and may move the onsets by as much.", "The onsets share the error of HSE06's gap. In our tests on 44 magnetic insulators of 3d metals, HSE06 missed the measured gap, mostly an edge of absorption, by 0.7 eV on average, and was usually too wide.", "Coordinates of k are in the reciprocal axes of the conventional cell.", "The remaining notes are on the crystal's structure and ground state.", "In our tests on five chlorides and bromides, the gap in r²SCAN with a U was up to 1.5 eV too narrow. We have tested no fluoride, whose gap may be several eV too narrow.", "With spin–orbit coupling a gap in r²SCAN+U is usually too narrow, so it needn't be nearer the real one than the gap without.", "r²SCAN+U can choose the wrong magnetic order, or give one to a crystal that really has none."], "values": {"refractive_index_at_long_wavelengths": 1.64, "electronic_permittivity": 2.7, "refractive_index_at_589_nm": 1.67, "refractive_index_at_589_nm_by_polarisation": {"along c": 1.65, "along b": 1.65, "perpendicular to the bc plane": 1.69}, "birefringence_at_long_wavelengths": 0.035, "birefringence_at_589_nm": 0.04, "abbe_number": 39, "onset_of_direct_absorption_at_1_per_μm_eV": 5.52, "onset_above_band_gap_eV": 0.04, "onset_of_direct_absorption_at_10_per_μm_eV": 5.93, "direct_absorption_at_589_nm_per_μm": 0, "efficiency_of_an_ideal_solar_cell_0.5_μm_thick_by_direct_absorption_percent": 0.0}, "structure": {"cell": {"a": 9.163, "b": 6.643, "c": 7.724, "beta": 114.98}, "sites": [["Bi", "4e", 0, 0.445, 0.25], ["Ni", "4a", 0, 0, 0], ["F", "4e", 0, 0.0877, 0.25], ["F", "8f", 0.0054, 0.3037, 0.9617], ["F", "8f", 0.236, 0.0125, 0.6205]], "relaxed_in": "r²SCAN+U (U = 2.4 eV on Ni)", "starting_structure": "a calculated one from the Alexandria database"}, "ground_state": {"method": "r²SCAN+U", "program": "dft", "energy_above_hull_meV_per_atom": 68, "magnetic_order": "antiferromagnetic"}, "notes_on_the_results": {"notes": ["Every transition is moved up by 0.92 eV, which makes the least direct gap 5.50 eV, as in HSE06. The band gap in HSE06 is 5.48 eV, and without phonons nothing is absorbed between the two.", "The transition across r²SCAN+U's least direct gap, at a point near k = (0.75, 0, −0.09), is weak: its Kane energy 2|p|²/m is 0.19 eV, as a mean over polarisations. The first transition at that point whose mean Kane energy is 1 eV or more lies 0.50 eV higher.", "Some polarisation reaches 1 per μm at 5.50 eV, and at 5.61 eV all of them do, a spread of 0.11 eV. The first polarisation lies perpendicular to the ab plane and the last at 7° from a, 85° apart.", "Up to 13 eV, the mean ε₂, smoothed by 0.1 eV, has peaks of 1.3 at 6.1 eV, 3.3 at 7.8 eV and 3.3 at 8.9 eV."]}, "run_times": {"this_property": ["HSE06 single point with band energies (14 atoms, 30 k-points, bands at 8 k-points, spin-polarised): 45 s on 16 vCPUs (AMD EPYC).", "r²SCAN+U single point with independent-particle optics, 2 runs (14 atoms, 196 k-points, spin-polarised): 59 s (1 k-point for the optics, 38 empty bands) and 15 min (55 empty bands, k·p interpolation between the k-points) on 16 vCPUs (AMD EPYC).", "Together these used 4.5 vCPU-hours."]}}